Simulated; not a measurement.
{"formula": "BaMo3Se3", "space_group": "P6_3/m", "property": "orbital make-up of the electronic states", "method": {"name": "r²SCAN, with Löwdin's projections of the states", "program": "our DFT code", "known_error": "In our tests on 61 crystals, our DFT code and VASP agreed within 0.05 eV on a centre and 1 point on a share nine times in ten, but another choice of orbitals often changes a share by 10 to 60% of itself, and typically moves a centre by 0.1 eV, or by 0.3 for an early metal's d and 0.7 for a metal's p."}, "notes": ["Our DFT code projects the states on free atoms' orbitals, made orthogonal by Löwdin's method, and our own script averages over energy, so counts and shares are approximate.", "A shell's centre is the mean energy of the middle 80% of its filled states, over all its element's atoms, and its marks are the means around their 10% and 90% points. Its count includes its share of the bonds, so a formally empty shell has one too.", "Energies are from the Fermi level, and states are counted down to −17 eV. A shell may have gaps between its marks, so its centre is a mean and needn't be a level. Weight in a distant band can pull a mark far out, and the centre too.", "Densities of states are of both spins, and are converged to about 5%, except beside narrow peaks and in dips. Those at the Fermi level are averaged over about 0.1 eV, so beside a steep edge they take in its tail.", "The rest of the states lies in shells that aren't named, such as most elements' outer s, or in no orbital, as between the atoms. Most metals' empty p shells aren't projected on, so their neighbours' counts and shares take in part of that weight.", "The empty d shell of Ba is projected on for the shares, and not for the counts.", "The d shell of Ba is wide enough to take in part of the neighbours' states, so its weight at the Fermi level can be too high.", "These states are calculated without spin–orbit coupling, which would split Ba 5p and Se 4p."], "structure": {"cell": {"a": 9.037, "c": 4.498}, "sites": [["Ba", "2c", "1/3", "2/3", 0.25], ["Mo", "6h", 0.0351, 0.183, 0.25], ["Se", "6h", 0.3724, 0.3009, 0.25]], "relaxed_in": "r²SCAN", "starting_structure": "a calculated one from the Materials Project"}, "values": {"filled_shells": {"Ba 5p": {"electrons_per_atom": 6.0, "centre_eV": -14.85, "lower_mark_eV": -15.6, "upper_mark_eV": -14.2}, "Mo 4d": {"electrons_per_atom": 5.2, "centre_eV": -3.56, "lower_mark_eV": -6.3, "upper_mark_eV": -1.6}, "Se 4p": {"electrons_per_atom": 4.8, "centre_eV": -4.81, "lower_mark_eV": -6.5, "upper_mark_eV": -2.6}}, "states_at_the_fermi_level_per_eV_per_atom": 0.35, "mean_states_per_eV_per_atom_in_ranges_from_the_fermi_level": {"−1.5 to 0 eV": 0.12, "−0.3 to 0 eV": 0.25, "0 to 0.3 eV": 0.61, "0 to 1.5 eV": 0.99}, "shares_at_the_fermi_level_percent": {"Mo 4d": 72, "Ba 5d": 15, "Se 4p": 4, "the rest": 9}, "states_at_the_fermi_level_per_eV_per_atom_of_its_element": {"Ba 5d": 0.36, "Mo 4d": 0.59, "Se 4p": 0.037}}, "ground_state": {"method": "r²SCAN", "program": "our DFT code", "energy_above_hull_meV_per_atom": 61, "magnetic_order": "none"}, "notes_on_the_results": {"notes": ["Within 1.5 eV of the Fermi level the density of states, per eV and atom and averaged over about 0.1 eV, is highest (1.49) at +1.40 eV. Within 1.5 eV of the Fermi level it is lowest (0.037) at −1.05 eV."]}, "run_times": {"this_property": ["Our DFT code, r²SCAN single point with density of states, 2 runs (14 atoms, 200 k-points, 1,215-point k-mesh for the density of states): 25 to 29 s each on 16 vCPUs (AMD EPYC).", "Of these, the runs added for the analysis of the shells (methods run: r²SCAN) used 6.7 vCPU-minutes.", "Of these, the runs added for the analysis of the Fermi level (methods run: r²SCAN) used 7.7 vCPU-minutes.", "A calculation may also rest on runs that weren't added for it."]}}